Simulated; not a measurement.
{"material": "amorphous Nb₀.₈Ga₀.₂O₂.₃ on Si", "family": "amorphous insulators on silicon, germanium and other cubic channels", "design": {"channel": "Si", "host": "Nb", "guest": "Ga", "share": 0.2, "nitrogen": 0}, "what": "one periodic stack of amorphous Nb₀.₈Ga₀.₂O₂.₃ and Si(001), with two interfaces", "formula": "Ga7Nb27O94Si88", "method": "A stack is periodic, with two abrupt interfaces on Si(001), and has no native oxide, interlayer, hydrogen or fixed charge. The insulator has just enough extra anions to take the electrons of the faces' cut bonds. The insulator was melted and quenched between the faces by the learned potential PET-MAD, with every mass set to 25 u, under restraints that keep the channel whole, its back bonds free of anions, the anions apart and the film unpolarised. Then r²SCAN relaxed it for up to about eight steps at one k-point, with the channel's inner planes held, and lined up the two sides by the potentials at their atoms. The insulator's edges are medians over 6 cells of the glass alone, which PET-MAD quenched and r²SCAN relaxed. They are from PBE0 with 1/ε∞ of exact exchange, in one snapshot of PET-MAD's zero-point and 300 K vibrations. The channel's edges are HSE06's at r²SCAN's lattice, with the valence edge raised as spin–orbit coupling raises r²SCAN's. The code is our DFT code, but for the channel's lattice and spin–orbit shift and the glass's ε∞, which are VASP's.", "check_against_measurements": {"summary": "This method failed its check, against internal photoemission from one group on 12 channels and photoemission from seven groups on silicon. Between channels, a change in the insulator's conduction edge over the channel's valence edge was 0.68 eV off (root mean square), where 0.5 was allowed and predicting no change gives 0.70. A change of insulator was 0.69 eV off for electrons, against 0.64, and 0.87 for holes, against 0.92. Without silica, both were about twice as far off as predicting no change. Against internal photoemission, the conduction edges of insulators other than silica lay 0.5 eV too low on silicon, on average, and 0.5 eV too high on germanium. Barriers for holes were 0.7 eV too high on average, and Al₂O₃'s and HfO₂'s on silicon 0.9 to 2.3 eV too high. Nine of the alloy channels weren't compared, SiGe among them. The channel's gap, which the barrier for electrons subtracts, is unchecked, as are the density, the permittivity and the bonds.", "properties": {}}, "caveats": ["The potential feels no long-range field, and it sets where the ions near the interface end up, and so the interface's dipole. Melting eight pairs again in r²SCAN moved their mean barriers by up to 0.7 eV, and the standard errors leave that out.", "A stack has a gap if r²SCAN gives it over 0.3 eV at its one k-point. The others are averaged in, and the mean is unsound if they are the majority.", "By our own rule, a cell is partly crystallised if its cations' strongest Bragg peak is over half a perfect crystal's. Glassy ones have 0.15 to 0.4 of it, and some lie between.", "The hybrid's gaps of these glasses can miss those of real films by about 2 eV either way. Silica's is 9.9 eV against a measured 8.9 (Afanas'ev and Stesmans, 2000)."], "this_stack": {"electron_barrier_ev": 0.471, "hole_barrier_ev": 4.009, "r2scan_gap_at_one_k_point_ev": 0.325}, "mean_of_all_stacks": {"electron_barrier_ev": 0.41, "hole_barrier_ev": 4.07, "percent_with_a_gap": 50.0}, "partly_crystallised": false, "strongest_bragg_peak_of_the_cations": 0.253, "mean_atom_of_the_channel_faces": {"bonds_to_insulator_anions": 2.0, "bonds_to_insulator_cations": 0.0, "bonds_along_the_face": 0.0, "share_with_under_four_bonds": 0.0}, "largest_force_left_ev_angstrom": 0.078, "quench_ps": 13.8, "structure_from_learned_potential": {"lattice_angstrom": [[10.88, 0.0, 0.0], [0.0, 10.88, 0.0], [0.0, 0.0, 33.622]], "sites_fractional": [["Si", 0.0239, 0.019, 0.402], ["Si", 0.2222, 0.2297, 0.4034], ["Si", 0.007, 0.526, 0.4027], ["Si", 0.2207, 0.7305, 0.405], ["Si", 0.5001, 0.015, 0.41], ["Si", 0.7219, 0.2122, 0.4169], ["Si", 0.5114, 0.5227, 0.4054], ["Si", 0.7157, 0.7258, 0.4003], ["Si", 0.1146, 0.375, 0.3649], ["Si", 0.3704, 0.124, 0.3653], ["Si", 0.1258, 0.8747, 0.3625], ["Si", 0.3677, 0.6249, 0.3646], ["Si", 0.6249, 0.3673, 0.3712], ["Si", 0.8653, 0.1232, 0.3684], ["Si", 0.6089, 0.877, 0.3654], ["Si", 0.8654, 0.6252, 0.3616], ["Si", 0.9909, 0.2471, 0.3252], ["Si", 0.2517, 0.9992, 0.3232], ["Si", 0.9966, 0.7504, 0.3231], ["Si", 0.2463, 0.4959, 0.3243], ["Si", 0.4997, 0.2505, 0.3261], ["Si", 0.7458, 0.9966, 0.3256], ["Si", 0.4934, 0.7489, 0.3237], ["Si", 0.7441, 0.4904, 0.3249], ["Si", 0.125, 0.125, 0.2831], ["Si", 0.375, 0.375, 0.2831], ["Si", 0.125, 0.625, 0.2831], ["Si", 0.375, 0.875, 0.2831], ["Si", 0.625, 0.125, 0.2831], ["Si", 0.875, 0.375, 0.2831], ["Si", 0.625, 0.625, 0.2831], ["Si", 0.875, 0.875, 0.2831], ["Si", 0.0, 0.0, 0.2427], ["Si", 0.25, 0.25, 0.2427], ["Si", 0.0, 0.5, 0.2427], ["Si", 0.25, 0.75, 0.2427], ["Si", 0.5, 0.0, 0.2427], ["Si", 0.75, 0.25, 0.2427], ["Si", 0.5, 0.5, 0.2427], ["Si", 0.75, 0.75, 0.2427], ["Si", 0.125, 0.375, 0.2022], ["Si", 0.375, 0.125, 0.2022], ["Si", 0.125, 0.875, 0.2022], ["Si", 0.375, 0.625, 0.2022], ["Si", 0.625, 0.375, 0.2022], ["Si", 0.875, 0.125, 0.2022], ["Si", 0.625, 0.875, 0.2022], ["Si", 0.875, 0.625, 0.2022], ["Si", 0.0, 0.25, 0.1618], ["Si", 0.25, 0.0, 0.1618], ["Si", 0.0, 0.75, 0.1618], ["Si", 0.25, 0.5, 0.1618], ["Si", 0.5, 0.25, 0.1618], ["Si", 0.75, 0.0, 0.1618], ["Si", 0.5, 0.75, 0.1618], ["Si", 0.75, 0.5, 0.1618], ["Si", 0.125, 0.125, 0.1213], ["Si", 0.375, 0.375, 0.1213], ["Si", 0.125, 0.625, 0.1213], ["Si", 0.375, 0.875, 0.1213], ["Si", 0.625, 0.125, 0.1213], ["Si", 0.875, 0.375, 0.1213], ["Si", 0.625, 0.625, 0.1213], ["Si", 0.875, 0.875, 0.1213], ["Si", 0.9984, 0.003, 0.0832], ["Si", 0.2488, 0.2523, 0.079], ["Si", 0.0013, 0.4986, 0.0799], ["Si", 0.253, 0.7518, 0.0817], ["Si", 0.5021, 0.9984, 0.0796], ["Si", 0.7514, 0.2489, 0.0801], ["Si", 0.5028, 0.4994, 0.0813], ["Si", 0.7575, 0.7461, 0.0809], ["Si", 0.1254, 0.3851, 0.0364], ["Si", 0.3777, 0.1234, 0.0389], ["Si", 0.1318, 0.8866, 0.0452], ["Si", 0.3865, 0.6365, 0.0422], ["Si", 0.6323, 0.3781, 0.0399], ["Si", 0.8796, 0.1244, 0.0408], ["Si", 0.6391, 0.8775, 0.0414], ["Si", 0.8851, 0.6241, 0.0382], ["Si", 0.0201, 0.2289, 0.0003], ["Si", 0.2277, 0.0225, 0.9997], ["Si", 0.0001, 0.7785, 0.0046], ["Si", 0.2801, 0.5035, 0.0001], ["Si", 0.4749, 0.2817, 0.0036], ["Si", 0.7844, 0.9754, 0.9994], ["Si", 0.5407, 0.7311, 0.003], ["Si", 0.74, 0.5178, 0.9979], ["O", 0.1634, 0.4724, 0.4849], ["O", 0.4338, 0.1083, 0.6923], ["O", 0.7021, 0.2332, 0.9214], ["O", 0.4367, 0.9667, 0.45], ["O", 0.8998, 0.6876, 0.7293], ["O", 0.32, 0.9867, 0.7979], ["Nb", 0.4665, 0.0624, 0.8224], ["O", 0.5249, 0.0549, 0.9253], ["O", 0.5221, 0.3483, 0.8743], ["Nb", 0.5237, 0.6424, 0.7129], ["Nb", 0.8015, 0.8374, 0.7314], ["O", 0.1565, 0.6959, 0.8982], ["Ga", 0.4872, 0.8896, 0.9212], ["O", 0.7797, 0.7874, 0.4383], ["O", 0.3734, 0.1012, 0.8666], ["O", 0.9623, 0.9314, 0.5244], ["Nb", 0.2695, 0.6604, 0.5533], ["O", 0.3499, 0.8033, 0.902], ["O", 0.0193, 0.9718, 0.8123], ["O", 0.6347, 0.6215, 0.988], ["Nb", 0.4583, 0.2185, 0.9033], ["O", 0.5874, 0.4369, 0.8022], ["O", 0.2909, 0.5519, 0.9532], ["Ga", 0.0257, 0.6013, 0.71], ["O", 0.1477, 0.9599, 0.5765], ["O", 0.6868, 0.1288, 0.5507], ["O", 0.2478, 0.514, 0.8645], ["O", 0.9914, 0.6028, 0.8302], ["O", 0.4791, 0.1986, 0.7926], ["Nb", 0.6956, 0.8333, 0.8357], ["O", 0.9083, 0.6979, 0.4974], ["O", 0.2868, 0.2874, 0.6191], ["O", 0.3811, 0.3063, 0.5194], ["O", 0.9382, 0.1791, 0.5352], ["O", 0.4896, 0.267, 0.9562], ["Nb", 0.8752, 0.8677, 0.4786], ["O", 0.6161, 0.2377, 0.7292], ["O", 0.1777, 0.2007, 0.554], ["O", 0.2716, 0.5333, 0.6779], ["O", 0.2845, 0.8431, 0.6781], ["O", 0.6572, 0.1269, 0.645], ["Nb", 0.1805, 0.8953, 0.8078], ["O", 0.5593, 0.9078, 0.8131], ["Nb", 0.2982, 0.139, 0.6623], ["Nb", 0.3229, 0.4157, 0.4815], ["O", 0.7558, 0.4387, 0.8769], ["O", 0.1899, 0.012, 0.4933], ["O", 0.4847, 0.7978, 0.9654], ["Ga", 0.9393, 0.3208, 0.5686], ["O", 0.9492, 0.492, 0.4463], ["O", 0.3192, 0.7747, 0.6003], ["O", 0.1207, 0.1257, 0.4166], ["Nb", 0.0006, 0.5526, 0.4978], ["O", 0.792, 0.4562, 0.957], ["Nb", 0.2909, 0.6911, 0.6528], ["Nb", 0.1358, 0.5682, 0.8146], ["O", 0.1684, 0.9295, 0.8654], ["Nb", 0.1624, 0.8518, 0.921], ["O", 0.2317, 0.5635, 0.6054], ["Nb", 0.0875, 0.049, 0.5349], ["O", 0.8205, 0.9487, 0.8618], ["O", 0.261, 0.9537, 0.9578], ["Nb", 0.3211, 0.6199, 0.9024], ["O", 0.8755, 0.152, 0.8869], ["Ga", 0.6109, 0.1003, 0.6968], ["O", 0.1014, 0.7154, 0.6757], ["O", 0.7515, 0.0125, 0.954], ["O", 0.1429, 0.8714, 0.7505], ["Nb", 0.1542, 0.3284, 0.8704], ["Nb", 0.6116, 0.4942, 0.855], ["Nb", 0.7139, 0.0571, 0.9001], ["O", 0.504, 0.2756, 0.5892], ["Nb", 0.1127, 0.8865, 0.6978], ["O", 0.347, 0.3623, 0.7515], ["O", 0.7002, 0.9758, 0.7184], ["O", 0.3429, 0.0616, 0.6147], ["O", 0.0504, 0.3744, 0.6064], ["O", 0.7562, 0.9823, 0.4883], ["O", 0.3688, 0.3858, 0.0042], ["O", 0.3928, 0.056, 0.5444], ["O", 0.3597, 0.5505, 0.5258], ["O", 0.087, 0.2575, 0.7525], ["O", 0.6094, 0.1136, 0.8573], ["O", 0.4438, 0.485, 0.4474], ["Ga", 0.3132, 0.9014, 0.4795], ["O", 0.4196, 0.687, 0.7487], ["O", 0.2936, 0.29, 0.9044], ["O", 0.8855, 0.8673, 0.993], ["O", 0.0113, 0.3782, 0.8944], ["O", 0.6181, 0.6227, 0.4167], ["O", 0.0577, 0.4477, 0.6876], ["O", 0.9426, 0.2651, 0.961], ["O", 0.9304, 0.4486, 0.5324], ["O", 0.1602, 0.0472, 0.6781], ["O", 0.1206, 0.544, 0.756], ["O", 0.1021, 0.1673, 0.8614], ["O", 0.7934, 0.8447, 0.7877], ["O", 0.1472, 0.3837, 0.8171], ["Nb", 0.5192, 0.3456, 0.7572], ["O", 0.2179, 0.7292, 0.8148], ["Nb", 0.1785, 0.4181, 0.6397], ["O", 0.6074, 0.1155, 0.4204], ["O", 0.2813, 0.2928, 0.443], ["O", 0.3269, 0.8189, 0.5289], ["O", 0.6733, 0.665, 0.8399], ["O", 0.6321, 0.8774, 0.8907], ["Nb", 0.1739, 0.3744, 0.7344], ["Ga", 0.7878, 0.1397, 0.507], ["Ga", 0.3172, 0.9308, 0.5754], ["O", 0.462, 0.6746, 0.6605], ["O", 0.6686, 0.7352, 0.7161], ["O", 0.5593, 0.4738, 0.7203], ["O", 0.9807, 0.9454, 0.4421], ["O", 0.1279, 0.1304, 0.9883], ["O", 0.1149, 0.6505, 0.5341], ["O", 0.7917, 0.3205, 0.5954], ["Nb", 0.9955, 0.027, 0.866], ["O", 0.1124, 0.6287, 0.4138], ["O", 0.223, 0.2916, 0.6845], ["O", 0.4859, 0.5846, 0.8862], ["O", 0.0884, 0.7642, 0.966], ["Nb", 0.6604, 0.2129, 0.5971], ["Nb", 0.3485, 0.2061, 0.5654], ["Nb", 0.8416, 0.3313, 0.9188], ["O", 0.7723, 0.235, 0.4617], ["O", 0.0142, 0.9482, 0.9164], ["O", 0.2612, 0.776, 0.4481], ["O", 0.9408, 0.9081, 0.6999]]}, "structure_after_r2scan": {"lattice_angstrom": [[10.88, 0.0, 0.0], [0.0, 10.88, 0.0], [0.0, 0.0, 33.622]], "sites_fractional": [["Si", 0.0307, 0.0201, 0.3991], ["Si", 0.2281, 0.2293, 0.4019], ["Si", 0.0134, 0.526, 0.401], ["Si", 0.2255, 0.73, 0.4036], ["Si", 0.5102, 0.0166, 0.4077], ["Si", 0.7294, 0.2149, 0.4139], ["Si", 0.5184, 0.5246, 0.4025], ["Si", 0.721, 0.7274, 0.3996], ["Si", 0.1207, 0.3759, 0.3643], ["Si", 0.3756, 0.1239, 0.3646], ["Si", 0.1313, 0.8742, 0.3613], ["Si", 0.3713, 0.6253, 0.3637], ["Si", 0.63, 0.368, 0.3702], ["Si", 0.8698, 0.1236, 0.3672], ["Si", 0.6153, 0.8777, 0.3646], ["Si", 0.8693, 0.6257, 0.3614], ["Si", 0.9945, 0.2488, 0.3246], ["Si", 0.2546, 0.001, 0.3224], ["Si", 0.9988, 0.7513, 0.3227], ["Si", 0.249, 0.4977, 0.3234], ["Si", 0.5024, 0.252, 0.3253], ["Si", 0.7485, 0.9981, 0.3245], ["Si", 0.4962, 0.7509, 0.3233], ["Si", 0.7465, 0.4926, 0.3242], ["Si", 0.125, 0.125, 0.2831], ["Si", 0.375, 0.375, 0.2831], ["Si", 0.125, 0.625, 0.2831], ["Si", 0.375, 0.875, 0.2831], ["Si", 0.625, 0.125, 0.2831], ["Si", 0.875, 0.375, 0.2831], ["Si", 0.625, 0.625, 0.2831], ["Si", 0.875, 0.875, 0.2831], ["Si", 0.0, 0.0, 0.2427], ["Si", 0.25, 0.25, 0.2427], ["Si", 0.0, 0.5, 0.2427], ["Si", 0.25, 0.75, 0.2427], ["Si", 0.5, 0.0, 0.2427], ["Si", 0.75, 0.25, 0.2427], ["Si", 0.5, 0.5, 0.2427], ["Si", 0.75, 0.75, 0.2427], ["Si", 0.125, 0.375, 0.2022], ["Si", 0.375, 0.125, 0.2022], ["Si", 0.125, 0.875, 0.2022], ["Si", 0.375, 0.625, 0.2022], ["Si", 0.625, 0.375, 0.2022], ["Si", 0.875, 0.125, 0.2022], ["Si", 0.625, 0.875, 0.2022], ["Si", 0.875, 0.625, 0.2022], ["Si", 0.0, 0.25, 0.1618], ["Si", 0.25, 0.0, 0.1618], ["Si", 0.0, 0.75, 0.1618], ["Si", 0.25, 0.5, 0.1618], ["Si", 0.5, 0.25, 0.1618], ["Si", 0.75, 0.0, 0.1618], ["Si", 0.5, 0.75, 0.1618], ["Si", 0.75, 0.5, 0.1618], ["Si", 0.125, 0.125, 0.1213], ["Si", 0.375, 0.375, 0.1213], ["Si", 0.125, 0.625, 0.1213], ["Si", 0.375, 0.875, 0.1213], ["Si", 0.625, 0.125, 0.1213], ["Si", 0.875, 0.375, 0.1213], ["Si", 0.625, 0.625, 0.1213], ["Si", 0.875, 0.875, 0.1213], ["Si", 0.9967, 0.0028, 0.083], ["Si", 0.2472, 0.252, 0.0789], ["Si", 0.0003, 0.4985, 0.0796], ["Si", 0.2521, 0.7519, 0.0815], ["Si", 0.5012, 0.9981, 0.0798], ["Si", 0.7503, 0.2487, 0.0803], ["Si", 0.5001, 0.5004, 0.081], ["Si", 0.7562, 0.7469, 0.0809], ["Si", 0.1214, 0.3815, 0.0357], ["Si", 0.3724, 0.1196, 0.0389], ["Si", 0.1268, 0.8828, 0.0448], ["Si", 0.382, 0.6357, 0.0408], ["Si", 0.6271, 0.3745, 0.0401], ["Si", 0.8726, 0.1201, 0.0402], ["Si", 0.6352, 0.8752, 0.0411], ["Si", 0.8799, 0.6219, 0.0379], ["Si", 0.0148, 0.2232, 0.001], ["Si", 0.2207, 0.0193, 0.9999], ["Si", 0.9925, 0.7767, 0.0046], ["Si", 0.277, 0.4987, 0.0001], ["Si", 0.4708, 0.2761, 0.004], ["Si", 0.7776, 0.9711, 0.998], ["Si", 0.5374, 0.7299, 0.0022], ["Si", 0.7316, 0.5154, 0.9991], ["O", 0.1779, 0.4702, 0.4825], ["O", 0.4648, 0.1193, 0.6877], ["O", 0.6945, 0.2242, 0.9186], ["O", 0.4521, 0.9649, 0.4483], ["O", 0.9235, 0.6895, 0.7282], ["O", 0.3318, 0.9698, 0.8009], ["Nb", 0.4809, 0.0655, 0.8172], ["O", 0.5113, 0.0492, 0.9152], ["O", 0.5168, 0.3449, 0.8757], ["Nb", 0.56, 0.6513, 0.707], ["Nb", 0.8257, 0.8399, 0.7281], ["O", 0.1499, 0.6892, 0.8967], ["Ga", 0.4843, 0.8805, 0.9181], ["O", 0.7835, 0.7876, 0.4384], ["O", 0.3796, 0.133, 0.8556], ["O", 0.9767, 0.9363, 0.5214], ["Nb", 0.2867, 0.6615, 0.5501], ["O", 0.3436, 0.7927, 0.9023], ["O", 0.0251, 0.9611, 0.8114], ["O", 0.6296, 0.6193, 0.9863], ["Nb", 0.4416, 0.2205, 0.9036], ["O", 0.5978, 0.4205, 0.8026], ["O", 0.2824, 0.5491, 0.9526], ["Ga", 0.0458, 0.6016, 0.7074], ["O", 0.1659, 0.9614, 0.5728], ["O", 0.7126, 0.1294, 0.5484], ["O", 0.2353, 0.503, 0.8639], ["O", 0.9819, 0.6093, 0.8254], ["O", 0.4964, 0.181, 0.7793], ["Nb", 0.697, 0.8248, 0.8319], ["O", 0.9303, 0.7, 0.4934], ["O", 0.3094, 0.2876, 0.6155], ["O", 0.4075, 0.3071, 0.5169], ["O", 0.9584, 0.1852, 0.5307], ["O", 0.4885, 0.2465, 0.957], ["Nb", 0.887, 0.8694, 0.4757], ["O", 0.6503, 0.2489, 0.7242], ["O", 0.2024, 0.1998, 0.55], ["O", 0.2926, 0.5311, 0.6749], ["O", 0.3088, 0.8411, 0.6769], ["O", 0.6898, 0.1226, 0.642], ["Nb", 0.1896, 0.8855, 0.8099], ["O", 0.5637, 0.8992, 0.8096], ["Nb", 0.3248, 0.1418, 0.6592], ["Nb", 0.3369, 0.4116, 0.4788], ["O", 0.7483, 0.4364, 0.8782], ["O", 0.2062, 0.0121, 0.4901], ["O", 0.4875, 0.8021, 0.9644], ["Ga", 0.9562, 0.3241, 0.5646], ["O", 0.9574, 0.4859, 0.4445], ["O", 0.3324, 0.7753, 0.5984], ["O", 0.1246, 0.1274, 0.4152], ["Nb", 0.0166, 0.5525, 0.4939], ["O", 0.7815, 0.448, 0.9581], ["Nb", 0.3097, 0.6901, 0.6505], ["Nb", 0.1256, 0.5606, 0.8137], ["O", 0.1702, 0.9252, 0.866], ["Nb", 0.156, 0.8436, 0.922], ["O", 0.2485, 0.5633, 0.6031], ["Nb", 0.1037, 0.0498, 0.5312], ["O", 0.8213, 0.9364, 0.859], ["O", 0.2533, 0.9485, 0.9576], ["Nb", 0.3122, 0.6115, 0.9014], ["O", 0.8711, 0.1386, 0.8859], ["Ga", 0.6415, 0.107, 0.6939], ["O", 0.1258, 0.7161, 0.6748], ["O", 0.7373, 0.0059, 0.9523], ["O", 0.1636, 0.8693, 0.7504], ["Nb", 0.1385, 0.3236, 0.8713], ["Nb", 0.6086, 0.4898, 0.8547], ["Nb", 0.7095, 0.0481, 0.8972], ["O", 0.5275, 0.2709, 0.5882], ["Nb", 0.1405, 0.8884, 0.6978], ["O", 0.3735, 0.3725, 0.7472], ["O", 0.7272, 0.9821, 0.7173], ["O", 0.3595, 0.0574, 0.6128], ["O", 0.0716, 0.3696, 0.6024], ["O", 0.7717, 0.9892, 0.4845], ["O", 0.3697, 0.3839, 0.9995], ["O", 0.4169, 0.0539, 0.5428], ["O", 0.3734, 0.549, 0.5231], ["O", 0.1298, 0.261, 0.7517], ["O", 0.6256, 0.1015, 0.8491], ["O", 0.4517, 0.4841, 0.4448], ["Ga", 0.3281, 0.8992, 0.4764], ["O", 0.4681, 0.7126, 0.7434], ["O", 0.2794, 0.2859, 0.9068], ["O", 0.8821, 0.8669, 0.9901], ["O", 0.9977, 0.3731, 0.8959], ["O", 0.6217, 0.6256, 0.4156], ["O", 0.0777, 0.4508, 0.6834], ["O", 0.9323, 0.2548, 0.9614], ["O", 0.9455, 0.4557, 0.5307], ["O", 0.1927, 0.0488, 0.6796], ["O", 0.1343, 0.5387, 0.7543], ["O", 0.0958, 0.1609, 0.8616], ["O", 0.795, 0.8319, 0.7841], ["O", 0.1152, 0.3803, 0.8192], ["Nb", 0.5454, 0.3464, 0.7535], ["O", 0.2197, 0.7175, 0.8155], ["Nb", 0.1974, 0.4174, 0.6353], ["O", 0.6148, 0.1191, 0.419], ["O", 0.2909, 0.2863, 0.4422], ["O", 0.3447, 0.8189, 0.5263], ["O", 0.6669, 0.6562, 0.8379], ["O", 0.6296, 0.8705, 0.8876], ["Nb", 0.203, 0.3801, 0.7294], ["Ga", 0.8065, 0.1444, 0.5028], ["Ga", 0.335, 0.9303, 0.5726], ["O", 0.4818, 0.6704, 0.6568], ["O", 0.7061, 0.7425, 0.7019], ["O", 0.5883, 0.4851, 0.7213], ["O", 0.9922, 0.9421, 0.4391], ["O", 0.1223, 0.127, 0.9867], ["O", 0.134, 0.6502, 0.5311], ["O", 0.8119, 0.3251, 0.5931], ["Nb", 0.9919, 0.0167, 0.8647], ["O", 0.1145, 0.6315, 0.4142], ["O", 0.2399, 0.2921, 0.68], ["O", 0.4756, 0.5777, 0.8833], ["O", 0.0808, 0.7564, 0.9656], ["Nb", 0.6853, 0.2118, 0.5947], ["Nb", 0.3716, 0.2058, 0.5615], ["Nb", 0.8317, 0.3246, 0.9211], ["O", 0.7836, 0.2409, 0.4584], ["O", 0.0076, 0.9369, 0.9149], ["O", 0.2701, 0.7738, 0.4468], ["O", 0.9678, 0.9099, 0.6987]]}, "definitions": "The barrier for holes is the channel's valence edge less the insulator's, and that for electrons is the insulator's conduction edge less the channel's. By our own rule, the glass's valence edge passes over one filled level for every 20 anions, which in oxides usually puts it 0.2 to 0.7 eV under the highest, and with nitrogen can put it further. Its conduction edge passes over up to as many empty levels that are spread over fewer than ten atoms.", "run_times": ["r²SCAN and HSE06 on the channel's crystal in our DFT code (8 atoms): 26 s on 16 vCPUs (Intel Xeon).", "melt, quench and vibrations of the glass with PET-MAD, 6 runs (99 atoms): 1,712 to 1,786 s each on 4 vCPUs (AMD EPYC).", "r²SCAN relaxation of the glass in our DFT code, 6 runs (99 atoms): 192 to 906 s each on 16 vCPUs (AMD EPYC, Intel Xeon).", "levels of the glass in our DFT code, once with HSE06 and twice with dielectric-dependent PBE0, 6 runs (99 atoms): 352 to 685 s each on 16 vCPUs (AMD EPYC, Intel Xeon).", "melt and quench of the insulator on the channel with PET-MAD, 10 runs (216 atoms): 612 to 1,655 s each on 16 vCPUs (AMD EPYC, Intel Xeon).", "r²SCAN relaxation of the stack in our DFT code, 10 runs (216 atoms): 164 to 648 s each on 16 vCPUs (AMD EPYC, Intel Xeon)."]}